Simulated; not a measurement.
{"formula": "BiGeF7", "space_group": "P2_1", "property": "piezoelectric response", "method": {"name": "r²SCAN, from the Berry phases and stresses of strained cells, the Born charges and the vibrations at Γ, at 0 K", "program": "dft", "known_error": "In our tests of r²SCAN on three crystals like wurtzite, d₃₃ was 2 to 20% from the measured one, and a soft crystal's coefficients, or those whose electrons' and atoms' parts largely cancel, can be much further off."}, "notes": ["The coefficients are the independent ones of one domain, in Voigt's notation, with x along a and y in the plane of a and b. e is for a held strain, and d for a free crystal. Both change sign in the inverted crystal.", "The values leave out spin–orbit coupling.", "The remaining notes are on the crystal's structure and ground state.", "Without spin–orbit coupling, the gap in r²SCAN of a compound of Pb, Bi or Po can be far wider than the real one, as it is in PbTe and Bi₂Te₃.", "With spin–orbit coupling a gap in r²SCAN is usually too narrow, so it needn't be nearer the real one than the gap without."], "values": {"largest_longitudinal_e_C_per_m2": 0.52, "largest_longitudinal_d_pC_per_N": 5.9, "largest_shear_d_pC_per_N": 6.5, "size_of_hydrostatic_d_pC_per_N": 6.8, "largest_longitudinal_g_mV_m_per_N": 58.6, "largest_thickness_coupling_k2_percent": 2.8, "largest_shear_thickness_coupling_k2_percent": 2.1, "largest_clamped_film_e31f_C_per_m2": 0.16, "largest_harvesting_figure_GPa": 0.28, "e_C_per_m2": {"e14": -0.04, "e16": -0.31, "e21": -0.26, "e22": -0.39, "e23": -0.09, "e25": -0.18, "e34": -0.1, "e36": -0.17}, "d_pC_per_N": {"d14": -1.3, "d16": -5.0, "d21": -1.2, "d22": -5.9, "d23": 0.3, "d25": -4.1, "d34": -4.0, "d36": -2.6}, "elastic_constants_GPa": {"C11": 53.9, "C12": 30.2, "C13": 32.1, "C22": 55.1, "C23": 19.5, "C33": 128, "C44": 24.8, "C55": 29.6, "C66": 63.0, "C15": 7.7, "C25": 8.7, "C35": -5.8, "C46": 1.1}}, "structure": {"cell": {"a": 5.972, "b": 5.356, "c": 8.046, "beta": 100.42}, "sites": [["Bi", "2a", 0.1673, 0, 0.1833], ["Ge", "2a", 0.3004, 0.0203, 0.7191], ["F", "2a", 0.0474, 0.8403, 0.7177], ["F", "2a", 0.0884, 0.6513, 0.0335], ["F", "2a", 0.1323, 0.3064, 0.7168], ["F", "2a", 0.2492, 0.0163, 0.4943], ["F", "2a", 0.357, 0.039, 0.9489], ["F", "2a", 0.4523, 0.7126, 0.2842], ["F", "2a", 0.4762, 0.7482, 0.732]], "relaxed_in": "r²SCAN", "starting_structure": "a guess, made by putting other elements into another crystal's structure, and relaxing or resizing it with learned potentials"}, "ground_state": {"method": "r²SCAN", "program": "dft", "energy_above_hull_meV_per_atom": 0, "magnetic_order": "none"}, "notes_on_the_results": {"notes": ["The longitudinal e is largest in size along (x, y, z) = (0.62, 0.72, 0.31), at −0.52 C/m². Of that, +0.02 comes from the electrons with the atoms held, and −0.54 from the atoms' shifts.", "A plate's most nearly longitudinal thickness vibration has a coupling k² of up to 2.8%, with the plate's normal along b. Along it, the static permittivity with the cell held is 11.0, and the stiffness against stretching is 55 GPa. A shear thickness vibration's k² is up to 2.1%, with the normal along (x, y, z) = (0.84, 0.00, 0.54). Its motion is along (x, y, z) = (0.00, 1.00, 0.00), with an e of 0.35 C/m² in size and a stiffness at zero field of 53.0 GPa. The static permittivity along that normal is 11.9.", "In a film that its substrate holds in the plane, the transverse coefficient e₃₁,f, which is the charge on its faces for a stretch in the plane, is up to 0.16 C/m² in size, with the film's normal along (x, y, z) = (0.03, 0.03, 1.00). With that normal, e₃₁,f is −0.16 C/m² for a stretch along (x, y, z) = (0.71, 0.71, −0.04), against +0.16 for one across that. Of the −0.16, −0.01 comes from the electrons with the atoms held, and −0.15 from the atoms' shifts, to which the vibration at 105 cm⁻¹ (49% Bi, 40% F and 12% Ge, by kinetic energy) gives −0.20. The harvesting figure e₃₁,f²/ε is up to 0.28 GPa, with the normal along (x, y, z) = (−0.63, −0.63, 0.45), where the film's relative permittivity is 11.0.", "In size, the largest longitudinal d is 5.9 pC/N, along b. The largest voltage coefficient g of a plate with electrodes on its faces, which is d over the free crystal's permittivity, both along its normal, is 58.6 mV m/N, along b. The largest shear coefficient of any cut is 6.5 pC/N in size, with the field along (x, y, z) = (0.78, 0.00, 0.62), and the shear in a plane that contains the field. The hydrostatic coefficient, which is the polarisation that an equal pressure on all sides gives, is 6.8 pC/N in size. For a field along the polar axis, in whichever sense gives the larger result, the least of the three principal strain coefficients is −1.7 pC/N."]}, "run_times": {"this_property": ["r²SCAN DFPT Γ-point phonons, permittivity and Born charges with their ground state (18 atoms, 36 k-points, further k-points of its own for the field's response): 53 s on 16 vCPUs (AMD EPYC).", "r²SCAN single point with Berry-phase polarisation, 5 runs (18 atoms, 75 k-points): 18 to 23 s each on 4 vCPUs (AMD EPYC), summing to 95 s.", "r²SCAN single point with Berry-phase polarisation, 4 runs (18 atoms, 75 k-points): 11 to 14 s each on 16 vCPUs (AMD EPYC), summing to 48 s.", "Together these used 33 vCPU-minutes."]}}